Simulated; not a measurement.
{"formula": "BN", "space_group": "P6_3mc", "property": "lattice thermal conductivity", "of": {"temperature_K": 300}, "method": {"name": "the phonons' Boltzmann equation with three-phonon, four-phonon and isotope scattering, and wave-like tunnelling between branches, on forces from r²SCAN", "program": "The DFT code, phono3py 4.13 and FourPhonon 1.3, with our own scripts for the force constants", "known_error": "In our test of r²SCAN near 300 K on 44 crystals that are bonded in three dimensions, it lay typically 13% above single crystals' measured values and 50% above polycrystals', and one in ten was off by a factor of 2."}, "notes": ["The conductivity is a mean over directions, for the perfect lattice as it is at 0 K, whether or not that survives to this temperature.", "The force constants were fitted to the forces in 108 randomly displaced supercells, with Born charges found by perturbation theory with r²SCAN.", "The strongest bonds set the cubic forces' share, which says little of a loosely held atom.", "The carriers' medians are weighted by the heat that each mode carries, and that of the free path needn't be the product of the other two. These medians follow whichever modes still carry the heat, so more scattering can raise them.", "Branches are counted from the lowest at each wavevector.", "The phonons' mesh has 3,971 wavevectors, and a listed mode's share of the heat is that of all its equivalent wavevectors together. The modes nearest Γ also stand for the longer waves that the mesh misses, so their shares, and those of the lowest frequencies, depend on the mesh.", "The grains' walls are taken to scatter every phonon. The values by axis within one grain have the bulk crystal's tunnelling.", "Wavevectors q are in the reciprocal axes of the conventional cell.", "The remaining notes are on the crystal's structure and ground state.", "The gap in r²SCAN is typically 20 to 30% too narrow, by our tests."], "structure": {"cell": {"a": 2.544, "c": 4.208}, "sites": [["B", "2b", "1/3", "2/3", 0], ["N", "2b", "1/3", "2/3", 0.3746]], "relaxed_in": "r²SCAN", "starting_structure": "a calculated one from the Materials Project"}, "values": {"conductivity_W_per_m_K": 660, "conductivity_by_axis_W_per_m_K": {"a": 680, "b": 680, "c": 620}, "isotopically_pure_conductivity_W_per_m_K": 1300, "conductivity_in_100_nm_grains_W_per_m_K": 190, "conductivity_by_axis_within_one_100_nm_grain_W_per_m_K": {"a": 190, "b": 190, "c": 180}, "frequency_below_which_heat_is_carried_in_100_nm_grains_cm-1": {"50%": 512, "90%": 755}, "percent_of_heat_by_the_lowest_three_branches_in_100_nm_grains": 71, "lattice_thermal_diffusivity_mm2_per_s": 290, "isochoric_heat_capacity_MJ_per_m3_K": 2.26, "heat_carriers": {"median_free_path_nm": 270, "median_speed_km_per_s": 9.8, "median_lifetime_ps": 24, "percent_of_heat_capacity_that_carries_half_the_heat": 5.9}, "frequency_below_which_heat_is_carried_cm-1": {"50%": 362, "90%": 678}, "percent_of_heat_by_frequency_cm-1": {"0 to 100": 8, "100 to 200": 18, "200 to 300": 14, "300 to 400": 16, "400 to 500": 16, "500 to 600": 12, "600 to 700": 8, "700 to 800": 6, "over 800": 3}, "percent_of_heat_by_branch": {"1": 32, "2": 27, "3": 24, "4": 7, "5": 7, "6": 2, "7 to 12": 0}, "modes_that_carry_the_most_heat": [{"branch": 3, "at": "q = (1/19, 0, 1/11)", "equivalent_wavevectors": 12, "frequency_cm-1": 172, "speed_km_per_s": 16, "lifetime_ps": 120, "percent_of_heat": 3.5}, {"branch": 1, "at": "q = (1/19, 0, 0)", "equivalent_wavevectors": 6, "frequency_cm-1": 79, "speed_km_per_s": 10, "lifetime_ps": 430, "percent_of_heat": 3.3}, {"branch": 3, "at": "q = (1/19, 0, 0)", "equivalent_wavevectors": 6, "frequency_cm-1": 136, "speed_km_per_s": 17, "lifetime_ps": 150, "percent_of_heat": 3.0}, {"branch": 1, "at": "q = (1/19, 0, 1/11)", "equivalent_wavevectors": 12, "frequency_cm-1": 113, "speed_km_per_s": 10, "lifetime_ps": 170, "percent_of_heat": 2.3}, {"branch": 2, "at": "q = (1/19, 0, 0)", "equivalent_wavevectors": 6, "frequency_cm-1": 87, "speed_km_per_s": 11, "lifetime_ps": 260, "percent_of_heat": 2.2}, {"branch": 2, "at": "q = (1/19, 0, 1/11)", "equivalent_wavevectors": 12, "frequency_cm-1": 126, "speed_km_per_s": 12, "lifetime_ps": 75, "percent_of_heat": 1.3}, {"branch": 1, "at": "q = (1/19, 1/19, 0)", "equivalent_wavevectors": 6, "frequency_cm-1": 138, "speed_km_per_s": 10, "lifetime_ps": 200, "percent_of_heat": 1.1}, {"branch": 2, "at": "q = (0, 0, 1/11)", "equivalent_wavevectors": 2, "frequency_cm-1": 72, "speed_km_per_s": 9.8, "lifetime_ps": 470, "percent_of_heat": 1.1}], "heat_capacity_weighted_anharmonic_linewidth_percent_of_frequency": 0.045, "cubic_forces_at_classical_thermal_displacements_percent_of_harmonic": 7, "four_phonon_percent_of_heat_carrying_phonons_scattering": 1, "tunnelling_percent_of_conductivity": 0}, "measured": ["Measured on BN (phase not stated): thermal conductivity 60 W/(m K) (ceramic, 298 to 373 K).", "Measured on BN (h-BN, P63/mmc): thermal conductivity 602 W/(m K) (in the basal plane, 298 K, trilayer, uncertainty 247).", "Measured on BN (P63/mmc): thermal conductivity 4.8 W/(m K) (along c, 295 K, time-domain thermoreflectance).", "Measured on BN (cubic, F-43m): thermal conductivity 748 W/(m K) (300 K).", "Measured on BN (hexagonal, P63/mmc): thermal conductivity 390 W/(m K) (in the basal plane, 298 K, bulk).", "Measured on BN (cubic, F-43m): thermal conductivity 760 W/(m K) (300 K).", "Measured on BN (hexagonal): thermal conductivity 0.62 W/(cm K), or 62 W/(m K) (in the basal plane, 293 K, pyrolytic (CVD), turbostratic).", "Measured on BN (hexagonal (α-BN), P63/mmc): thermal conductivity 2.9 W/(m K) (along c)."], "ground_state": {"method": "r²SCAN", "program": "dft", "energy_above_hull_meV_per_atom": 78, "magnetic_order": "none"}, "notes_on_the_results": {"notes": ["The conductivity would be 1% higher without four-phonon scattering, and 8% lower in the relaxation-time approximation.", "Our own correction for the longest sound waves, which phono3py's mesh samples poorly, gives 8% of the conductivity.", "By the fitted force constants, the lowest optical mode at Γ is 486 cm⁻¹, moving the atoms mostly perpendicular to c, with 60% of its kinetic energy on N and 40% on B; and the lowest mode of the waves that double the cell, at A, is 348 cm⁻¹, moving the atoms mostly perpendicular to c, with 58% of its kinetic energy on N and 42% on B.", "A separate calculation of its harmonic spectrum, by frozen waves, found no imaginary mode at its own wavevectors.", "The remaining notes are on the crystal's structure and ground state.", "The crystal lies 78 meV per atom above another structure of this formula, a measured one (COD 9008997) in space group P6_3/mmc, whose strongest bonds, judged by their lengths, form layers."]}, "run_times": {"this_property": ["Drawing of randomly displaced supercells: 1 s on 4 vCPUs (AMD EPYC).", "r²SCAN single point, 112 runs: from 3 s (16 atoms, 3×3×3 k-mesh) to 9 s (32 atoms, 36 k-points) on 4 vCPUs (AMD EPYC), summing to 10 min.", "r²SCAN DFPT permittivity and Born charges with their ground state (4 atoms, 486 k-points, further k-points of its own for the field's response): 8 s on 4 vCPUs (AMD EPYC).", "phono3py and FourPhonon, phonon Boltzmann transport with three-phonon scattering and randomly sampled four-phonon processes, after a fit of force constants to given forces (4 atoms, 3,971 three-phonon q-points): 4.2 min on 16 vCPUs (Intel Xeon).", "Together these used 1.8 vCPU-hours."]}}